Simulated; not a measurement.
{"formula": "CaPtSi3", "space_group": "I4mm", "property": "Raman spectrum", "method": {"name": "harmonic modes at Γ, from force constants by perturbation theory in r²SCAN", "program": "The DFT code, with our own scripts for the modes and their symmetries", "known_error": "In our tests on 8 metals, half of 23 measured Raman lines were met within 2.1%, but three were 13 to 15% off."}, "notes": ["Only a few kinds of bond are examined in naming a mode's motion, so it may also stretch others.", "The lines' areas aren't calculated.", "The k-points can move a metal's low modes far: in our tests a denser mesh raised one by half in one metal, and made a large imaginary one real in another.", "The values leave out spin–orbit coupling."], "caution": "Some of these results are doubtful; see the notes after them.", "values": {"lines_allowed_by_symmetry": 8, "strongest_line_cm-1": null, "strongest_line_percent_of_area": null, "strongest_line_efficiency_1e-9_per_cm_per_sr": null, "total_efficiency_1e-9_per_cm_per_sr": null, "lines": [{"frequency_cm-1": 127, "symmetry": "E", "kinetic_energy_and_motion": "Si 43%, Pt 29%, Ca 28%"}, {"frequency_cm-1": 160, "symmetry": "A1", "kinetic_energy_and_motion": "Ca 77%, Pt 21%"}, {"frequency_cm-1": 168, "symmetry": "E", "kinetic_energy_and_motion": "Ca 51%, Si 49%"}, {"frequency_cm-1": 259, "symmetry": "B1", "kinetic_energy_and_motion": "Si 100%"}, {"frequency_cm-1": 268, "symmetry": "E", "kinetic_energy_and_motion": "Si 91%; stretches Si–Si"}, {"frequency_cm-1": 287, "symmetry": "A1", "kinetic_energy_and_motion": "Si 73%, Pt 18%; stretches Pt–Si"}, {"frequency_cm-1": 337, "symmetry": "E", "kinetic_energy_and_motion": "Si 91%; stretches Pt–Si and Si–Si"}, {"frequency_cm-1": 396, "symmetry": "A1", "kinetic_energy_and_motion": "Si 98%; stretches Si–Si and Pt–Si"}], "optical_modes_by_where_symmetry_allows_them": {"Raman": "B1", "Raman and infrared": "3A1 + 4E"}}, "structure": {"cell": {"a": 4.224, "c": 9.851}, "sites": [["Ca", "2a", 0, 0, 0], ["Pt", "2a", 0, 0, 0.358], ["Si", "2a", 0, 0, 0.5994], ["Si", "4b", 0, 0.5, 0.2407]], "relaxed_in": "r²SCAN", "starting_structure": "a calculated one from the Materials Project"}, "ground_state": {"method": "r²SCAN", "program": "dft", "energy_above_hull_meV_per_atom": 12, "magnetic_order": "none"}, "notes_on_the_results": {"notes": ["In frozen waves, with the same functional and other k-points, the mode nearest to the one at 259 cm⁻¹ lies at 270, so that frequency is doubtful.", "In r²SCAN the crystal has no gap, so any laser would be in resonance.", "A separate calculation of its harmonic spectrum, by frozen waves, found no imaginary mode at its own wavevectors."]}, "run_times": {"this_property": ["r²SCAN DFPT Γ-point phonons with their ground state (5 atoms, 972 k-points): 2.3 min on 16 vCPUs (AMD EPYC)."]}}